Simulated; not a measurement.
{"formula": "Ni5PtTe12", "space_group": "C2/m", "property": "relaxed structure and formation energy", "method": {"name": "r²SCAN+rVV10", "program": "dft", "known_error": "On layered crystals in our tests, it missed measured formation enthalpies by 0.08 eV per atom and volumes by 1.9% on average. Its competing phases and elements may have used any of our builds. Put on one zero, their energies agreed within 0.13 meV per atom in nine of ten, but about one magnetic run in fifty ended in another state."}, "notes": ["A learned potential took the relaxation's first steps, and DFT finished it. No distortion of lower symmetry was looked for, except any that an order of spins or orbitals brings, so the crystal may be unstable against one.", "The values with spin–orbit coupling rest on a further run, with no atom moved. All the others leave it out.", "The hull is built from a list of measured and predicted phases of these elements, in the same method. Most of those were relaxed by a learned potential and then loosely by DFT, which in a few left the potential's cell as it was.", "In our tests the cohesive energies of 22 transition metals missed by 0.4 eV per atom on average, and a compound carries its elements' errors in proportion.", "The states at the Fermi level are averaged over about 0.1 eV.", "A label such as Ni1 counts that element's sites, in the structure's order.", "The formation energy is relative to ferromagnetic fcc Ni, fcc Pt and trigonal Te.", "Our list of phases has no other structure of this formula, so none was compared."], "values": {"formation_energy_eV_per_atom": -0.264, "energy_above_hull_meV_per_atom": 12, "cohesive_energy_eV_per_atom": 3.64, "band_gap_eV": 0.0, "states_at_fermi_level_per_eV_per_atom": 0.46, "unenhanced_sommerfeld_coefficient_mJ_per_K2_per_mol_of_atoms": 1.08, "density_g_per_cm3": 7.84, "volume_Å3_per_atom": 23.76, "magnetic_order": "none", "formation_energy_with_spin_orbit_eV_per_atom": -0.261, "band_gap_with_spin_orbit_eV": 0.0, "states_at_fermi_level_with_spin_orbit_per_eV_per_atom": 0.46, "dimensions_of_bonding": 2, "is_polar": false, "nearest_neighbours_Å": {"Ni–Te": 2.56, "Pt–Te": 2.67}, "neighbours": {"Ni1, Ni2 and Ni3": "6 Te at 2.56 to 2.58 Å [NiTe₆ octahedron, angles 82 to 97°]", "Pt": "6 Te at 2.67 Å [PtTe₆ octahedron, angles 83 to 97°]", "Te1 and Te3": "2 Ni at 2.56 Å and 1 Pt at 2.67 Å", "Te2 and Te4": "3 Ni at 2.57 to 2.58 Å"}, "shortest_distances_of_other_pairs_Å": {"Ni–Ni": 3.84, "Ni–Pt": 3.85}, "lowest_mixture_of_other_formulas": [{"formula": "NiTe2", "space_group": "P-3m1", "share_of_atoms": 0.833, "formation_energy_eV_per_atom": -0.245, "structure_is_from": "the Materials Project"}, {"formula": "PtTe2", "space_group": "P-3m1", "share_of_atoms": 0.167, "formation_energy_eV_per_atom": -0.427, "structure_is_from": "the Materials Project"}], "energy_above_that_mixture_meV_per_atom": 12}, "structure": {"cell": {"a": 6.658, "b": 11.548, "c": 11.338, "beta": 101.16}, "sites": [["Ni", "2a", 0, 0, 0], ["Ni", "4g", 0, 0.333, 0], ["Ni", "4h", 0, 0.1668, 0.5], ["Pt", "2d", 0, 0.5, 0.5], ["Te", "4i", 0.113, 0, 0.3792], ["Te", "4i", 0.2961, 0, 0.8829], ["Te", "8j", 0.1332, 0.3267, 0.3789], ["Te", "8j", 0.2057, 0.1662, 0.118]], "relaxed_in": "r²SCAN+rVV10", "before_relaxation": {"source": "a calculated one from the Alexandria database", "space_group": "C2/m", "cell": {"a": 6.749, "b": 11.702, "c": 11.293, "beta": 101.63}, "sites": [["Ni", "2a", 0, 0, 0], ["Ni", "4g", 0, 0.333, 0], ["Ni", "4h", 0, 0.1668, 0.5], ["Pt", "2d", 0, 0.5, 0.5], ["Te", "4i", 0.1117, 0, 0.3784], ["Te", "4i", 0.2946, 0, 0.8825], ["Te", "8j", 0.132, 0.3267, 0.3784], ["Te", "8j", 0.2065, 0.1663, 0.1184]]}}, "notes_on_the_results": {"notes": ["Through their 6 Te, Ni1 and Ni2 each share edges with 6 Ni. Through its 6 Te, Ni3 shares edges with 3 Ni and 3 Pt. Through its 6 Te, Pt shares edges with 6 Ni.", "The strongest bonds, judged by their lengths, form layers, and the shortest contact between those is Te–Te at 3.60 Å.", "The relaxed crystal is itself among the listed phases, one from Alexandria.", "No lower state came from starting with parallel or opposed spins. The first, coarse run had moments, which died in the relaxation."]}, "run_times": {"relaxation_and_ground_state": ["The learned potential PET-OMat, first guess at the structure, which DFT may not use (18 atoms): 13 s on 4 vCPUs (AMD EPYC).", "r²SCAN+rVV10 single point, 12 runs: from 14 s (18 atoms, 75 k-points, light settings) to 57 s (36 atoms, 45 k-points, spin-polarised, light settings) on 16 vCPUs, summing to 5.2 min.", "r²SCAN+rVV10 relaxation, 3 runs (18 atoms): from 42 s (245 k-points, 4 steps) to 2.3 min (96 k-points, spin-polarised, 7 steps) on 16 vCPUs, summing to 5.1 min.", "r²SCAN+rVV10 single point with band energies (18 atoms, 120 k-points, bands at 159 k-points): 95 s on 16 vCPUs (Intel Xeon).", "r²SCAN+rVV10 single point with density of states (18 atoms, 54 k-points, 432-point k-mesh for the density of states): 22 s on 16 vCPUs (AMD EPYC).", "r²SCAN+rVV10+SOC single point with density of states (18 atoms, 54 k-points, 432-point k-mesh for the density of states): 2.1 min on 16 vCPUs (Intel Xeon).", "Together these used 3.9 vCPU-hours."]}}